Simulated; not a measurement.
{"formula": "ZrNiGa", "space_group": "P-62m", "property": "electric field gradients and quadrupole couplings", "method": {"name": "r²SCAN", "program": "our DFT code", "known_error": "In our tests on 74 crystals, 83 quadrupole couplings of various elements lay typically 10% from the measured ones, and within 25% four times in five, though small ones can be far off."}, "notes": ["The gradients are for atoms at rest. Vzz is the tensor's principal value of largest size. A coupling is the size of eQVzz/h, for the isotope's tabulated quadrupole moment Q (Stone, IAEA, INDC(NDS)-0833, 2021). A site's number counts its element's sites in the structure's order."], "caution": "Some of these results are doubtful; see the notes after them.", "values": {"sites": {"Zr": {"Vzz_1e21_V_per_m2": 3.22, "asymmetry": 0.89, "isotope": "91Zr", "quadrupole_coupling_size_MHz": 13.7, "highest_NQR_line_MHz": 3.69}, "Ni1": {"Vzz_1e21_V_per_m2": 2.94, "asymmetry": 0.0, "isotope": "61Ni", "quadrupole_coupling_size_MHz": 11.5, "highest_NQR_line_MHz": 5.76}, "Ni2": {"Vzz_1e21_V_per_m2": 5.32, "asymmetry": 0.0, "isotope": "61Ni", "quadrupole_coupling_size_MHz": 20.8, "highest_NQR_line_MHz": 10.4}, "Ga": {"Vzz_1e21_V_per_m2": -2.76, "asymmetry": 0.74, "Vzz_axis": "at right angles to c", "isotope": "69Ga", "quadrupole_coupling_size_MHz": 11.4, "highest_NQR_line_MHz": 6.2}}}, "structure": {"cell": {"a": 6.851, "c": 3.442}, "sites": [["Zr", "3f", 0.4032, 0, 0], ["Ni", "1a", 0, 0, 0], ["Ni", "2d", "1/3", "2/3", 0.5], ["Ga", "3g", 0.7416, 0, 0.5]], "relaxed_in": "r²SCAN", "starting_structure": "a calculated one from the Materials Project"}, "ground_state": {"method": "r²SCAN", "program": "our DFT code", "energy_above_hull_meV_per_atom": 0, "magnetic_order": "none"}, "notes_on_the_results": {"notes": ["By Löwdin's projections, Ga's p orbital along the axis of Vzz holds 0.95 electrons, and the two across it 0.85 each on average. These counts move charge from anions to cations, so they compare only between sites with like neighbours, and to about 0.03 electron. So small an imbalance says little about the gradient.", "The gradient at Ni1 and Ni2 is less sure than the known error says. In our repeats of gradients over 0.3 × 10²¹ V/m² that passed our other checks, our DFT code's and VASP's sizes differed by over a quarter at 17 of 48 sites of Ni and 12 of 44 of Ir, against 4% of all others.", "At Zr, Ni1 and Ni2, a coarser mesh of k-points may change the gradient by up to a quarter, or by 0.04 × 10²¹ V/m² where it is small.", "Where the asymmetry is near 1, Vzz's sign and axis say little."]}, "run_times": {"this_property": ["Our DFT code, r²SCAN single point with electric field gradients (9 atoms, 3,456 k-points): 40 s on 16 vCPUs (AMD EPYC).", "Our DFT code, r²SCAN single point with electric field gradients (9 atoms, 1,900 k-points): 88 s on 4 vCPUs (AMD EPYC).", "Our DFT code, r²SCAN single point (9 atoms, 896 k-points): 57 s on 4 vCPUs (AMD EPYC).", "Together these used 20 vCPU-minutes."]}}